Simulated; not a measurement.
{"formula": "LiCaLaS3", "space_group": "Pnma", "property": "relaxed structure and formation energy", "method": {"name": "r²SCAN", "program": "dft", "known_error": "On compounds other than oxides and halides in our tests, it missed measured formation enthalpies by 0.06 eV per atom and volumes by 1.6% on average. Its competing phases and elements may have used any of our builds. Put on one zero, their energies agreed within 0.13 meV per atom in nine of ten, but about one magnetic run in fifty ended in another state."}, "notes": ["A learned potential took the relaxation's first steps, and DFT finished it. No distortion of lower symmetry was looked for, except any that an order of spins or orbitals brings, so the crystal may be unstable against one.", "The hull is built from a list of measured and predicted phases of these elements, in the same method. Most of those were relaxed by a learned potential and then loosely by DFT, which in a few left the potential's cell as it was.", "A label such as S1 counts that element's sites, in the structure's order.", "The formation energy is relative to bcc Li, fcc Ca, double hcp La and orthorhombic S₈.", "Our list of phases has no other structure of this formula, so none was compared.", "The gap in r²SCAN is typically 20 to 30% too narrow, by our tests."], "structure": {"cell": {"a": 11.211, "b": 4.083, "c": 11.458}, "sites": [["Li", "4c", 0.2503, 0.25, 0.2116], ["Ca", "4c", 0.3314, 0.25, 0.4874], ["La", "4c", 0.4884, 0.25, 0.82], ["S", "4c", 0.0556, 0.25, 0.1351], ["S", "4c", 0.2205, 0.25, 0.8133], ["S", "4c", 0.3826, 0.25, 0.0574]], "relaxed_in": "r²SCAN", "before_relaxation": {"source": "a calculated one from the Open Quantum Materials Database", "space_group": "Pnma", "cell": {"a": 11.172, "b": 4.078, "c": 11.431}, "sites": [["Li", "4c", 0.2494, 0.25, 0.2119], ["Ca", "4c", 0.3301, 0.25, 0.4882], ["La", "4c", 0.4896, 0.25, 0.8195], ["S", "4c", 0.0539, 0.25, 0.1353], ["S", "4c", 0.2219, 0.25, 0.8135], ["S", "4c", 0.3828, 0.25, 0.0569]]}}, "values": {"formation_energy_eV_per_atom": -2.203, "energy_above_hull_meV_per_atom": 49, "cohesive_energy_eV_per_atom": 4.95, "band_gap_eV": 2.25, "gap_is_direct": true, "least_direct_gap_eV": 2.25, "density_g_per_cm3": 3.57, "volume_Å3_per_atom": 21.85, "magnetic_order": "none", "dimensions_of_bonding": 3, "is_polar": false, "nearest_neighbours_Å": {"Li–S": 2.31, "La–S": 2.87, "Ca–S": 2.88}, "neighbours": {"Li": "4 S (1 at 2.31, 1 at 2.35 and 2 at 2.37 Å) [LiS₄ tetrahedron, angles 107 to 119°]", "Ca": "7 S at 2.88 to 3.25 Å", "La": "7 S at 2.87 to 3.02 Å", "S1": "1 Li at 2.35 Å, 3 Ca (1 at 2.88 and 2 at 2.94 Å) and 2 La at 2.98 Å", "S2": "2 Li at 2.37 Å (119° apart), 2 Ca at 2.91 Å and 2 La at 3.00 and 3.02 Å", "S3": "1 Li at 2.31 Å, 3 La (2 at 2.87 and 1 at 2.97 Å) and 2 Ca at 3.25 Å"}, "shortest_distances_of_other_pairs_Å": {"Li–Ca": 3.29, "Li–La": 3.59}, "lowest_mixture_of_other_formulas": [{"formula": "LiLaS2", "space_group": "P2_1/c", "share_of_atoms": 0.667, "formation_energy_eV_per_atom": -2.147, "structure_is_from": "Alexandria"}, {"formula": "CaS", "space_group": "Fm-3m", "share_of_atoms": 0.333, "formation_energy_eV_per_atom": -2.461, "structure_is_from": "the Materials Project"}], "energy_above_that_mixture_meV_per_atom": 49}, "notes_on_the_results": {"notes": ["Through its 4 S, Li shares edges with 3 Ca and 4 La, and corners with 2 Li (Li–S–Li 119°), 3 Ca and 1 La. Through its 7 S, Ca shares faces with 2 Ca, edges with 3 Li, 2 Ca and 6 La, and corners with 3 Li and 4 La. Through its 7 S, La shares edges with 4 Li, 6 Ca and 4 La, and corners with 1 Li, 4 Ca and 2 La.", "No moments survive from a start with parallel spins.", "The band gap is direct, at Γ."]}, "run_times": {"relaxation_and_ground_state": ["The learned potential PET-MAD, first guess at the structure, which DFT may not use (24 atoms): 14 s on 4 vCPUs (Intel Xeon).", "r²SCAN single point (24 atoms, 20 k-points, spin-polarised): 27 s on 4 vCPUs (Intel Xeon).", "r²SCAN single point (24 atoms, 84 k-points): 16 s on 16 vCPUs (Intel Xeon).", "r²SCAN relaxation (24 atoms, 20 k-points, 5 steps): 13 s on 16 vCPUs (Intel Xeon).", "r²SCAN single point with band energies (24 atoms, 20 k-points, bands at 58 k-points): 15 s on 16 vCPUs (Intel Xeon).", "r²SCAN single point with band energies (24 atoms, 20 k-points, bands at 4 k-points): 17 s on 4 vCPUs (Intel Xeon).", "Together these used 16 vCPU-minutes."]}}